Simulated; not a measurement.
{"formula": "HfZrTiPd4As4", "space_group": "Pm", "property": "relaxed structure and formation energy", "method": {"name": "r²SCAN", "program": "dft", "known_error": "On compounds other than oxides and halides in our tests, it missed measured formation enthalpies by 0.06 eV per atom and volumes by 1.6% on average. Its competing phases and elements may have used any of our builds. Put on one zero, their energies agreed within 0.13 meV per atom in nine of ten, but about one magnetic run in fifty ended in another state."}, "notes": ["A learned potential took the relaxation's first steps, and DFT finished it. No distortion of lower symmetry was looked for, except any that an order of spins or orbitals brings, so the crystal may be unstable against one.", "The values with spin–orbit coupling rest on a further run, with no atom moved. All the others leave it out.", "The hull is built from a list of measured and predicted phases of these elements, in the same method. Most of those were relaxed by a learned potential and then loosely by DFT, which in a few left the potential's cell as it was.", "In our tests the cohesive energies of 22 transition metals missed by 0.4 eV per atom on average, and a compound carries its elements' errors in proportion.", "A label such as Pd1 counts that element's sites, in the structure's order.", "Our list of phases has no other structure of this formula, so none was compared."], "caution": "Some of these results are doubtful; see the notes after them.", "values": {"formation_energy_eV_per_atom": -0.846, "energy_above_hull_meV_per_atom": 7, "cohesive_energy_eV_per_atom": 4.9, "band_gap_eV": 0.0, "states_at_fermi_level_per_eV_per_atom": 0.1, "unenhanced_sommerfeld_coefficient_mJ_per_K2_per_mol_of_atoms": 0.24, "density_g_per_cm3": 8.97, "volume_Å3_per_atom": 17.55, "magnetic_order": "none", "formation_energy_with_spin_orbit_eV_per_atom": -0.843, "band_gap_with_spin_orbit_eV": 0.0, "states_at_fermi_level_with_spin_orbit_per_eV_per_atom": 0.1, "dimensions_of_bonding": 3, "is_polar": true, "nearest_neighbours_Å": {"Pd–As": 2.48, "Ti–As": 2.53, "Zr–As": 2.74, "Hf–As": 2.76}, "neighbours": {"Hf": "5 As (2 at 2.76, 1 at 2.78 and 2 at 2.89 Å), 6 Pd at 2.88 to 3.26 Å, 2 Ti at 3.35 and 3.43 Å and 2 Zr at 3.54 Å", "Zr": "5 As (2 at 2.74, 1 at 2.81 and 2 at 2.90 Å), 6 Pd at 2.91 to 3.19 Å and 2 Hf at 3.54 Å", "Ti": "5 As (1 at 2.53, 2 at 2.61 and 2 at 2.79 Å), 6 Pd (4 at 3.00, 1 at 3.04 and 1 at 3.23 Å) and 2 Hf at 3.35 and 3.43 Å", "Pd1": "4 As (1 at 2.49, 2 at 2.54 and 1 at 2.60 Å), 2 Pd at 2.90 Å, 2 Zr at 2.98 Å, 1 Ti at 3.04 Å and 1 Hf at 3.26 Å", "Pd2": "4 As (1 at 2.51, 2 at 2.54 and 1 at 2.77 Å), 2 Pd at 2.77 Å, 1 Hf at 2.88 Å, 2 Zr at 2.97 Å and 1 Ti at 3.23 Å [PdAs₄ tetrahedron, uneven bonds, angles 97 to 117°]", "Pd3": "4 As (1 at 2.48, 2 at 2.56 and 1 at 2.75 Å), 2 Pd at 2.77 Å, 1 Zr at 2.91 Å, 2 Hf at 2.96 Å and 2 Ti at 3.00 Å [PdAs₄ tetrahedron, uneven bonds, angles 98 to 117°]", "Pd4": "4 As (3 at 2.51 and 1 at 2.63 Å), 2 Pd at 2.90 Å, 2 Hf at 2.95 Å, 2 Ti at 3.00 Å and 1 Zr at 3.19 Å", "As1": "4 Pd (1 at 2.49, 2 at 2.56 and 1 at 2.77 Å), 1 Ti at 2.53 Å and 2 Zr at 2.90 Å", "As2": "4 Pd (3 at 2.51 and 1 at 2.60 Å), 2 Zr at 2.74 Å and 1 Hf at 2.78 Å", "As3": "4 Pd (1 at 2.48, 2 at 2.54 and 1 at 2.63 Å), 2 Hf at 2.76 Å, 2 Ti at 2.79 Å and 1 Zr at 2.81 Å", "As4": "4 Pd (1 at 2.51, 2 at 2.54 and 1 at 2.75 Å), 2 Ti at 2.61 Å and 2 Hf at 2.89 Å"}, "shortest_distances_of_other_pairs_Å": {"Hf–Hf": 3.88, "Zr–Zr": 3.88, "Ti–Ti": 3.88}, "lowest_mixture_of_other_formulas": [{"formula": "Zr3Pd4As4", "space_group": "Pm", "share_of_atoms": 0.333, "formation_energy_eV_per_atom": -0.934, "structure_is_from": "OQMD"}, {"formula": "Hf3Pd4As4", "space_group": "Pm", "share_of_atoms": 0.232, "formation_energy_eV_per_atom": -0.847, "structure_is_from": "OQMD"}, {"formula": "HfPd5As", "space_group": "P4/mmm", "share_of_atoms": 0.194, "formation_energy_eV_per_atom": -0.684, "structure_is_from": "Alexandria"}, {"formula": "TiAs", "space_group": "P6_3/mmc", "share_of_atoms": 0.182, "formation_energy_eV_per_atom": -1.06, "structure_is_from": "the Materials Project"}, {"formula": "PdAs2", "space_group": "Pa-3", "share_of_atoms": 0.059, "formation_energy_eV_per_atom": -0.345, "structure_is_from": "the Materials Project"}], "energy_above_that_mixture_meV_per_atom": 7}, "structure": {"cell": {"a": 6.499, "b": 3.876, "c": 7.664, "beta": 90.69}, "sites": [["Hf", "1a", 0, 0, 0], ["Zr", "1b", 0.0857, 0.5, 0.3809], ["Ti", "1a", 0.5048, 0, 0.8724], ["Pd", "1a", 0.4016, 0, 0.2582], ["Pd", "1a", 0.9081, 0, 0.6312], ["Pd", "1b", 0.1798, 0.5, 0.7526], ["Pd", "1b", 0.6935, 0.5, 0.1263], ["As", "1a", 0.328, 0, 0.576], ["As", "1a", 0.797, 0, 0.3168], ["As", "1b", 0.2947, 0.5, 0.062], ["As", "1b", 0.7613, 0.5, 0.8041]], "relaxed_in": "r²SCAN", "before_relaxation": {"source": "a calculated one from the Open Quantum Materials Database", "space_group": "Pm", "cell": {"a": 6.514, "b": 3.904, "c": 7.704, "beta": 90.64}, "sites": [["Hf", "1a", 0, 0, 0], ["Zr", "1b", 0.0847, 0.5, 0.3788], ["Ti", "1a", 0.5049, 0, 0.8734], ["Pd", "1a", 0.4004, 0, 0.2563], ["Pd", "1a", 0.9064, 0, 0.631], ["Pd", "1b", 0.1822, 0.5, 0.749], ["Pd", "1b", 0.6949, 0.5, 0.1268], ["As", "1a", 0.3326, 0, 0.5755], ["As", "1a", 0.7951, 0, 0.3175], ["As", "1b", 0.2951, 0.5, 0.0592], ["As", "1b", 0.7617, 0.5, 0.8034]]}}, "notes_on_the_results": {"notes": ["The states at the Fermi level are averaged over about 0.1 eV. Its bands overlap so little that this average may be what gives it most of them, so they and the Sommerfeld coefficient are only rough.", "Through its 5 As, Hf shares edges with 2 Hf, 2 Zr, 2 Ti and 6 Pd, and corners with 4 Ti and 8 Pd. Through its 5 As, Zr shares edges with 2 Hf, 2 Zr and 6 Pd, and corners with 4 Ti and 8 Pd. Through its 5 As, Ti shares edges with 2 Hf, 2 Ti and 6 Pd, and corners with 4 Hf, 4 Zr and 8 Pd. Through its 4 As, each Pd shares edges with 1 to 2 Hf, 1 to 2 Zr, 1 to 2 Ti and 2 Pd, and corners with 0 to 3 Hf, 0 to 3 Zr, 0 to 3 Ti and 8 Pd (Pd–As–Pd 98 to 130°).", "The formation energy is relative to hcp Hf, ω-Zr (lower in r²SCAN than its usual form), ω-Ti (lower in r²SCAN than its usual form), fcc Pd (ferromagnetic in r²SCAN, unlike the real metal; the moments lower that metal by about 10 meV per Pd atom) and black As (not its usual form).", "No lower state came from starting with parallel or opposed spins.", "It has no gap, as the valence and conduction bands overlap, by at least 0.20 eV.", "With spin–orbit coupling it has no gap, as the valence and conduction bands overlap by at least 0.16 eV. Without it there is none, as they overlap by at least 0.20 eV. The two overlaps come from different k-points, so a change in them needn't all be the coupling's.", "Its bands, in r²SCAN, touch or overlap only slightly, and that functional can close a real gap."]}, "run_times": {"relaxation_and_ground_state": ["The learned potential PET-MAD, first guess at the structure, which DFT may not use (11 atoms): 12 s on 4 vCPUs (AMD EPYC).", "r²SCAN single point, 5 runs (11 atoms): from 23 s (180 k-points, light settings) to 26 s (192 k-points, light settings) on 4 vCPUs (AMD EPYC), summing to 2.1 min.", "r²SCAN single point, 8 runs: from 13 s (11 atoms, 168 k-points, spin-polarised, light settings) to 47 s (22 atoms, 96 k-points, spin-polarised, light settings) on 16 vCPUs (AMD EPYC), summing to 3.7 min.", "r²SCAN relaxation (11 atoms, 200 k-points, 6 steps): 32 s on 16 vCPUs (AMD EPYC).", "r²SCAN single point with band energies, 4 runs (11 atoms, 240 k-points): from 17 s (bands at 33 k-points) to 89 s (bands at 1,119 k-points) on 16 vCPUs (AMD EPYC), summing to 2.5 min.", "r²SCAN single point with density of states (11 atoms, 96 k-points, 768-point k-mesh for the density of states): 22 s on 16 vCPUs (AMD EPYC).", "r²SCAN+SOC single point with density of states (11 atoms, 96 k-points, 768-point k-mesh for the density of states): 68 s on 16 vCPUs (AMD EPYC).", "r²SCAN+SOC single point with band energies (11 atoms, 96 k-points, bands at 13 k-points): 27 s on 16 vCPUs (AMD EPYC).", "Together these used 2.4 vCPU-hours."]}}